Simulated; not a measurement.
{"formula": "In3S4", "space_group": "R-3m", "property": "relaxed structure and formation energy", "method": {"name": "r²SCAN+rVV10", "program": "dft", "known_error": "On layered crystals in our tests, it missed measured formation enthalpies by 0.08 eV per atom and volumes by 1.9% on average. Its competing phases and elements may have used any of our builds. Put on one zero, their energies agreed within 0.13 meV per atom in nine of ten, but about one magnetic run in fifty ended in another state."}, "notes": ["The hull is built from a list of measured and predicted phases of these elements, in the same method. Most of those were relaxed by a learned potential and then loosely by DFT, which in a few left the potential's cell as it was.", "The states at the Fermi level are averaged over about 0.1 eV.", "A label such as In1 counts that element's sites, in the structure's order.", "The formation energy is relative to fcc In and orthorhombic S₈."], "structure": {"cell": {"a": 3.841, "c": 36.497}, "sites": [["In", "3a", 0, 0, 0], ["In", "6c", 0, 0, 0.4266], ["S", "6c", 0, 0, 0.126], ["S", "6c", 0, 0, 0.2908]], "relaxed_in": "r²SCAN+rVV10", "before_relaxation": {"source": "a calculated one from the Alexandria database", "space_group": "R-3m", "cell": {"a": 3.891, "c": 38.349}, "sites": [["In", "3a", 0, 0, 0], ["In", "6c", 0, 0, 0.4231], ["S", "6c", 0, 0, 0.121], ["S", "6c", 0, 0, 0.2924]]}}, "values": {"formation_energy_eV_per_atom": -0.71, "energy_above_hull_meV_per_atom": 44, "cohesive_energy_eV_per_atom": 3.6, "band_gap_eV": 0.0, "states_at_fermi_level_per_eV_per_atom": 0.13, "unenhanced_sommerfeld_coefficient_mJ_per_K2_per_mol_of_atoms": 0.32, "density_g_per_cm3": 5.05, "volume_Å3_per_atom": 22.2, "magnetic_order": "none", "dimensions_of_bonding": 2, "is_polar": false, "nearest_neighbours_Å": {"In–S": 2.52}, "neighbours": {"In1": "6 S at 2.71 Å [InS₆ octahedron]", "In2": "6 S (3 at 2.52 and 3 at 2.89 Å)", "S1": "3 In at 2.52 Å", "S2": "6 In (3 at 2.71 and 3 at 2.89 Å)"}, "shortest_distances_of_other_pairs_Å": {"In–In": 3.84}, "lowest_mixture_of_other_formulas": [{"formula": "In2S3", "space_group": "I4_1/amd", "share_of_atoms": 0.714, "formation_energy_eV_per_atom": -0.772, "structure_is_from": "the Materials Project"}, {"formula": "InS", "space_group": "Pnnm", "share_of_atoms": 0.286, "formation_energy_eV_per_atom": -0.706, "structure_is_from": "the Materials Project"}], "energy_above_that_mixture_meV_per_atom": 44}, "measured": ["Measured on In3S4 (Fd-3m): volume 22.02 Å³/atom (diffraction)."], "notes_on_the_results": {"notes": ["DFT reaches this structure both by itself and after a learned potential has taken the relaxation's first steps. No distortion of lower symmetry was looked for, except any that an order of spins or orbitals brings, so the crystal may be unstable against one.", "Through its 6 S, In1 shares edges with 12 In, and corners with 6 In (In–S–In 175°). Through its 6 S, In2 shares edges with 9 In, and corners with 3 In (In–S–In 175°).", "The strongest bonds, judged by their lengths, form layers, and the shortest contact between those is S–S at 3.71 Å.", "An estimate puts this formula's other structure higher. It rests on a stored DFT result in the DFT code's r²SCAN, shifted by a fit to the scale of the DFT code's r²SCAN+rVV10. Only the shift depends on a structure that a learned potential relaxed.", "No moments survive from a start with parallel spins."]}, "run_times": {"relaxation_and_ground_state": ["The learned potential PET-MAD, first guess at the structure, which DFT may not use (7 atoms): 10 s on 4 vCPUs (AMD EPYC).", "r²SCAN+rVV10 single point, 4 runs (7 atoms): from 6 s (256 k-points, light settings) to 9 s (256 k-points, spin-polarised, light settings) on 4 vCPUs (AMD EPYC), summing to 31 s.", "r²SCAN+rVV10 relaxation, 2 runs (7 atoms): 9 s (256 k-points, 7 steps) and 10 s (675 k-points, 5 steps) on 16 vCPUs (AMD EPYC).", "r²SCAN+rVV10 relaxation (7 atoms, 98 k-points, 6 steps): 10 s on 4 vCPUs (AMD EPYC).", "r²SCAN+rVV10 single point with band energies (7 atoms, 432 k-points, bands at 160 k-points): 9 s on 16 vCPUs (AMD EPYC).", "Together these used 11 vCPU-minutes."]}}